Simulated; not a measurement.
{"formula": "BaAg2SiSeS3", "space_group": "Cm", "property": "lattice thermal conductivity", "of": {"temperature_K": 300}, "method": {"name": "the phonons' Boltzmann equation by relaxation times, with three-phonon and isotope scattering, and wave-like tunnelling between branches, on forces from r²SCAN", "program": "The DFT code and phono3py 4.13, with our own scripts for the force constants", "known_error": "In our tests near 300 K, some in PBEsol, crystals that were too anharmonic for this method or had imaginary modes came out at 0.3 to 4 times the measured value."}, "notes": ["Se and S are ordered here on sites with like surroundings, over which a real sample may mix them at random. The conductivity is the ordered model's. Scattering by disorder is left out, so the disordered alloy's may be several times lower, above all where it mixes unlike masses.", "Wavevectors q are in the reciprocal axes of the conventional cell.", "The remaining notes are on the crystal's structure and ground state.", "r²SCAN puts Cu's and Ag's filled d levels too high, so such a compound's gap is typically 0.6 to 1.1 eV too narrow, and can close."], "caution": "Some of these results are doubtful; see the notes after them.", "values": {"conductivity_W_per_m_K": null}, "structure": {"cell": {"a": 8.16, "b": 9.604, "c": 6.309, "beta": 129.42}, "sites": [["Ag", "4b", 0, 0.2435, 0], ["Ba", "2a", 0.4983, 0, 0.4867], ["Si", "2a", 0.0175, 0, 0.5126], ["Se", "2a", 0.6711, 0, 0.1231], ["S", "2a", 0.0391, 0, 0.8673], ["S", "4b", 0.16, 0.1837, 0.5062]], "relaxed_in": "r²SCAN", "starting_structure": "a calculated one from the Open Quantum Materials Database"}, "ground_state": {"method": "r²SCAN", "program": "dft", "energy_above_hull_meV_per_atom": 7, "magnetic_order": "none"}, "notes_on_the_results": {"notes": ["The conductivity isn't settled, since the fitted force constants give imaginary phonons, among them a long sound wave of 5i cm⁻¹ at q = (0, 1/7, 0) (in the Brillouin zone of Cm), with 67% of its kinetic energy on Ag and 14% on Ba, which may be the fit's error or a real instability.", "With the imaginary modes simply left out, phono3py gives 0.62 W/(m K) at 300 K, as a mean over directions, with principal values from 0.39 to 0.74. That is by relaxation times and tunnelling, and without four-phonon scattering. It may be far off, and counts as no value. In our test in DFT, five real crystals with modes of up to 110i cm⁻¹ came out at 0.3 to 1.9 times their measured conductivities.", "In its harmonic spectrum, by frozen waves, a mode at Γ or on the zone's boundary is too soft, beside the calculation's noise, to be sure of its frequency or that it's real."]}, "run_times": {"this_property": ["Drawing of randomly displaced supercells: 1 s on 4 vCPUs (AMD EPYC).", "r²SCAN single point, 100 runs: from 6 s (32 atoms, 12 k-points) to 19 s (40 atoms, 12 k-points) on 16 vCPUs (AMD EPYC), summing to 18 min.", "r²SCAN single point, 82 runs: from 10 s (24 atoms, 9 k-points) to 26 s (32 atoms, 9 k-points) on 4 vCPUs (AMD EPYC), summing to 23 min.", "r²SCAN DFPT permittivity and Born charges with their ground state (8 atoms, 72 k-points, further k-points of its own for the field's response): 38 s on 16 vCPUs (AMD EPYC).", "phono3py, harmonic phonons, after a fit of force constants to given forces (8 atoms, 1,386 q-points): 83 s on 16 vCPUs (Intel Xeon).", "phono3py, phonon Boltzmann transport by relaxation times with three-phonon scattering, after a fit of force constants to given forces (8 atoms, 1,386 q-points): 4.2 min on 16 vCPUs (Intel Xeon).", "Together these used 7.9 vCPU-hours."]}}